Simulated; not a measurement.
{"formula": "TiFeCoAl", "space_group": "F-43m", "property": "infrared spectrum", "method": {"name": "r²SCAN, from the harmonic vibrations at Γ and the Born charges", "program": "dft", "known_error": "In our tests of r²SCAN on 200 measured infrared and Raman lines of 41 crystals, half of the frequencies were within 1.6% and nine in ten within 7%, soft ones worst, but no intensity was compared with a measurement."}, "notes": ["By symmetry, the optical modes are 3T2, seen in both Raman and infrared spectra.", "The lines are at their harmonic, transverse frequencies. Stability away from Γ wasn't calculated. Intensities are areas, averaged over directions and for a mole of the formula as it's written. A relative one has the largest as 100. Only the main shares of the kinetic energy are given.", "The remaining notes are on the crystal's structure and ground state.", "In an intermetallic compound, boride, carbide or silicide of a transition metal, the gap in r²SCAN can be too wide as well as too narrow."], "structure": {"cell": {"a": 5.761}, "sites": [["Ti", "4a", 0, 0, 0], ["Fe", "4c", 0.25, 0.25, 0.25], ["Co", "4d", 0.75, 0.75, 0.75], ["Al", "4b", 0.5, 0.5, 0.5]], "relaxed_in": "r²SCAN", "starting_structure": "a calculated one from the Materials Project"}, "values": {"infrared_active_lines": 3, "strongest_line_cm-1": 298, "its_intensity_km_per_mol": 2631, "total_intensity_km_per_mol": 4524, "highest_polar_longitudinal_frequency_cm-1": 388, "lines": [{"frequency_cm-1": 286, "symmetry": "T2", "relative_intensity": 46, "raman_active": true, "kinetic_energy": "Co 66%, Ti 19%"}, {"frequency_cm-1": 298, "symmetry": "T2", "relative_intensity": 100, "raman_active": true, "kinetic_energy": "Fe 52%, Ti 48%"}, {"frequency_cm-1": 366, "symmetry": "T2", "relative_intensity": 26, "raman_active": true, "kinetic_energy": "Al 85%"}]}, "ground_state": {"method": "r²SCAN", "program": "dft", "energy_above_hull_meV_per_atom": 0, "magnetic_order": "none"}, "notes_on_the_results": {"notes": ["The Born charges, as means over directions and each element's atoms, are 5.54 for Ti, −4.19 for Fe, −4.17 for Co and 2.82 for Al. A flat surface's strongest phonon polariton, at which the permittivity is −1, lies at 387 cm⁻¹, and most of its motion is that of lines of higher frequency than the one at 298 cm⁻¹."]}, "run_times": {"this_property": ["r²SCAN DFPT Γ-point phonons, permittivity and Born charges with their ground state (4 atoms, 9×9×9 k-mesh, 16×16×16 k-mesh for the density and further k-points of its own for the field's response): 2.5 min on 4 vCPUs (Intel Xeon)."]}}